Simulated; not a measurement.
{"formula": "CsRb2CeF6", "space_group": "P2_1/c", "property": "refractive index and optical absorption", "method": {"name": "r²SCAN+U by independent particles, moved to HSE06's gap, without excitons, local fields, phonons or spin–orbit coupling", "program": "dft", "known_error": "We have no test on magnets, and in our tests on 54 other crystals with direct gaps over 1.2 eV, it missed the refractive index measured below the gap by 3% on average."}, "notes": ["In a magnet one shift for all transitions is crude, and those within an ion's own shell, which colour many such crystals, are missing. r²SCAN+U misplaces the f levels of Ce, so the transitions from or to them are unreliable.", "Spin–orbit coupling, which is left out, splits a partly filled f shell, and may change the gap and this spectrum markedly.", "The onsets share the error of HSE06's gap. We have no test on such magnets, and in our tests on 44 magnetic insulators of 3d metals HSE06 missed the measured gap by 0.7 eV on average.", "The remaining notes are on the crystal's structure and ground state.", "In our tests on UO₂, CeO₂ and CeF₃, the gap in r²SCAN+U was about 1 to 3 eV too narrow (against the measured gaps in Chen and Kaltsoyannis, J. Phys. Chem. C 126, 11426, 2022; Lukens et al., Chemical Science, 2023; and Itoh et al., Journal of Luminescence, 2009).", "r²SCAN+U can choose the wrong magnetic order, or give one to a crystal that really has none."], "caution": "The crystal's structure or ground state is in some doubt; see the notes after the results.", "values": {"refractive_index_at_long_wavelengths": 1.44, "electronic_permittivity": 2.07, "refractive_index_at_589_nm": 1.45, "birefringence_at_long_wavelengths": 0.006, "birefringence_at_589_nm": 0.006, "abbe_number": 79, "onset_of_direct_absorption_at_1_per_μm_eV": 5.34, "onset_above_band_gap_eV": 1.76, "onset_of_direct_absorption_at_10_per_μm_eV": 9.19, "direct_absorption_at_589_nm_per_μm": 0, "efficiency_of_an_ideal_solar_cell_0.5_μm_thick_by_direct_absorption_percent": 0.0}, "structure": {"cell": {"a": 6.777, "b": 7.178, "c": 11.56, "beta": 123.78}, "sites": [["Cs", "2a", 0, 0, 0], ["Rb", "4e", 0.2169, 0.0428, 0.7297], ["Ce", "2d", 0.5, 0, 0.5], ["F", "4e", 0.1792, 0.1564, 0.4697], ["F", "4e", 0.2412, 0.7498, 0.3988], ["F", "4e", 0.4126, 0.0989, 0.2865]], "relaxed_in": "r²SCAN+U (U = 1 eV on Ce)", "starting_structure": "a calculated one from the Alexandria database"}, "ground_state": {"method": "r²SCAN+U", "program": "dft", "energy_above_hull_meV_per_atom": 30, "magnetic_order": "ferromagnetic", "kind_of_order_is_decided_in_this_method": false}, "notes_on_the_results": {"notes": ["Every transition is moved up by 1.51 eV, which makes the least direct gap 3.58 eV, as in HSE06. That is also its band gap.", "The transition across r²SCAN+U's least direct gap, at Γ, is forbidden or nearly so: its Kane energy 2|p|²/m is under 0.01 eV. No transition at that point up to 3.0 eV higher has a mean Kane energy of 1 eV.", "Direct absorption that is under 1 per μm, but can still matter in a thick piece, begins at the least direct gap of 3.58 eV.", "The polarisations' onsets lie close together: their spread, from where one reaches 1 per μm to where all do, is 0.03 eV.", "Up to 11 eV, the mean ε₂, smoothed by 0.1 eV, has peaks of 0.21 at 5.5 eV and 0.98 at 9.5 eV.", "The remaining notes are on the crystal's structure and ground state.", "The magnetic order is undecided, since the lowest states are too close to rank with confidence."]}, "run_times": {"this_property": ["HSE06 single point with band energies (20 atoms, 18 k-points, bands at 6 k-points, spin-polarised): 13 min on 16 vCPUs (Intel Xeon).", "r²SCAN+U single point with independent-particle optics, 2 runs (20 atoms, 96 k-points, spin-polarised): 2.5 min (1 k-point for the optics, 58 empty bands) and 21 min (111 empty bands, k·p interpolation between the k-points) on 16 vCPUs (Intel Xeon).", "Together these used 9.6 vCPU-hours."]}}